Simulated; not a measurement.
{"formula": "FeP4", "space_group": "P2_1/c", "property": "relaxed structure and ground state", "method": {"name": "r²SCAN+D4", "program": "dft", "in_general": "The crystal is relaxed with density functional theory in a plane-wave PAW code, using r²SCAN+D4, with spin. That is r²SCAN, a meta-GGA functional, with the D4 correction for dispersion forces. DFT starts from a learned potential's guess (PET-MAD or PET-OMat) where that lies near the starting structure, and from the starting structure too where the guess goes far. A few collinear magnetic orders are tried wherever a moment survives, and the relaxation keeps the starting symmetry unless such an order lowers it. All this is at 0 K, for perfectly ordered crystals, without zero-point energy, spin–orbit coupling or a Hubbard U. D4 adds an attraction between pairs of atoms, whose strength goes by their elements, their numbers of neighbours and their estimated charges, and a term for triples. For many elements the pairs' strength can change abruptly with the number of neighbours, which put steps of up to 40 meV per atom in the energies of their measured crystals as we scaled the cells. Such steps turned up with Be, Na, Mg, K, Ca, Cr, Mn, Fe, Co, Ni, Rb, Sr, Tc, Ru, Pd, In, Sn, Cs, Ba, Eu, Re, Os, Tl and Pb, though seldom with some of them. Smaller ones, of up to about 7 meV per atom, also turned up with some of the other elements, most often Mo and W.", "caveats": ["r²SCAN puts the magnetic metals Cr, Fe and Co too low in energy beside many of their compounds, so one that has been made can seem unstable, most of all where that element is among its competing phases. In our tests, the formation energies of CoSb, Co₂P, Zr₂Co, HfCo₂, FeGe, FeSi and Cr₃Si lay about 0.1 to 0.2 eV per atom above measured ones, but those of Pt's alloys with Cr or Fe (CrPt₃, FePt, FePt₃ and Fe₃Pt) lay about as far below."]}, "notes": ["r²SCAN puts the magnetic metals Cr, Fe and Co too low in energy beside many of their compounds, so one that has been made can seem unstable, most of all where that element is among its competing phases. In our tests, the formation energies of CoSb, Co₂P, Zr₂Co, HfCo₂, FeGe, FeSi and Cr₃Si lay about 0.1 to 0.2 eV per atom above measured ones, but those of Pt's alloys with Cr or Fe (CrPt₃, FePt, FePt₃ and Fe₃Pt) lay about as far below.", "The dispersion term of r²SCAN+D4 can change abruptly with an atom's number of neighbours. As we scaled measured crystals' cells, this put steps of up to 39 meV per atom in the energies of some with Fe. We didn't check this crystal or its elements' references for such a step. One could make its cell and energy wrong."], "values": {"volume_Å3_per_atom": 14.22, "density_g_per_cm3": 4.2, "formation_energy_eV_per_atom": -0.383, "band_gap_eV": 1.24, "least_direct_gap_eV": 1.28, "magnetic_order": "none"}, "structure": {"cell": {"a": 4.598, "b": 13.593, "c": 6.97, "beta": 101.56}, "sites": [["Fe", "2a", 0, 0, 0], ["Fe", "4e", 0.1425, 0.1696, 0.3812], ["P", "4e", 0.0719, 0.7249, 0.8647], ["P", "4e", 0.1957, 0.5536, 0.2504], ["P", "4e", 0.2633, 0.6128, 0.6954], ["P", "4e", 0.3455, 0.1072, 0.1463], ["P", "4e", 0.3685, 0.0561, 0.5704], ["P", "4e", 0.493, 0.2195, 0.9681]], "relaxed_in": "r²SCAN+D4", "starting_structure": "a calculated one from the Materials Project", "before_relaxation": {"space_group": "P2_1/c", "cell": {"a": 4.608, "b": 13.618, "c": 6.985, "beta": 101.53}, "sites": [["Fe", "2a", 0, 0, 0], ["Fe", "4e", 0.1422, 0.1695, 0.3813], ["P", "4e", 0.0733, 0.7249, 0.8643], ["P", "4e", 0.1967, 0.5535, 0.2505], ["P", "4e", 0.264, 0.613, 0.6954], ["P", "4e", 0.3458, 0.1073, 0.1465], ["P", "4e", 0.3687, 0.0559, 0.5707], ["P", "4e", 0.4926, 0.2193, 0.9687]]}}, "notes_on_the_results": {"notes": ["Relaxed FeP₄: space group P2_1/c, 30 atoms in the primitive cell, 14.22 Å³ per atom, 4.20 g/cm³", "Neighbours: Fe1 and Fe2 have 6 P at 2.16 to 2.32 Å [FeP₆ octahedron, angles 78 to 102°]. P1, P2 and P4 have 2 P at 2.16 to 2.24 Å and 2 Fe at 2.21 to 2.32 Å. P3, P5 and P6 have 3 P at 2.16 to 2.29 Å and 1 Fe at 2.16 to 2.24 Å. The shortest Fe–Fe distance is 3.48 Å.", "Formation energy: −0.383 eV per atom, from ferromagnetic bcc Fe (space group Im-3m) and black P (space group Cmce; measured enthalpies usually start from red P or else from white P, which lies higher).", "Magnetism: no moments survive from a start with parallel spins.", "Band gap (r²SCAN+D4): 1.24 eV, indirect, from a point near k = (0.18, 0, −0.4) to a point near k = (0.22, 0, −0.28). At their nearest, the two edges' k-points lie 0.14 Å⁻¹ apart. The least direct gap is 1.28 eV, at a point near k = (0.22, 0, −0.33). Here k is in the reciprocal axes of the conventional cell."]}, "run_times": {"this_calculation": ["The learned potential PET-OMat, first guess at the structure, which DFT may not use (30 atoms): 12 s on 4 vCPUs (AMD EPYC).", "r²SCAN+D4 single point, 2 runs (30 atoms): 9 s (20 k-points, spin-polarised) and 11 s (96 k-points) on 16 vCPUs (AMD EPYC).", "r²SCAN+D4 relaxation (30 atoms, 20 k-points, 5 steps): 27 s on 16 vCPUs (Intel Xeon).", "r²SCAN+D4 single point with band energies, 3 runs (30 atoms, 20 k-points): from 11 s (bands at 28 k-points) to 53 s (bands at 85 k-points) on 16 vCPUs, summing to 80 s.", "Together these used 35 vCPU-minutes."]}}